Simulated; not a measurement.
{"series": "Wet etching by H₃PO₄, with 4 further water molecules: Si–NHSiH₃, with NH₂ or F on the centre", "what_changes": "the number of F groups on the centre", "about": "These values are gathered from the members' own records, and the series may have further members that aren't given here. A pair of members is compared in the methods that have both. The methods disagree on it if two put it in opposite orders, each by more than any stated margin, and it's otherwise too close to tell if one is within that margin. Signs are counted likewise. A percentage is null where the mean size is within the margin. Agreement between methods doesn't show that they're right.", "quantities": [{"quantity": "the free-energy barrier at 25 °C, in kJ/mol, as the largest rise from the separate reactants, their complex or an intermediate", "methods_and_checks": ["Each cluster is a free molecule, whose name gives the bond that breaks after a dash, or as atoms 1 and 2 of its SMILES, and one step's rate isn't a film's etch rate. The functionals' values are def2-TZVPD single points by PySCF 2.15.1, in SMD water unless another continuum is named, on B3LYP-D4's structures, which a learned potential proposed, and with B3LYP-D4's vibrations. Any CCSD(T) is Psi4 1.11's DLPNO, with MP2's correction to the basis limit and ωB97M-V's solvation. The separate reactants are the cluster alone, and the etchant with its waters, each at 1 mol/L but for water, which is pure. Every method's barrier is along the path whose top is the lowest found by ωB97M-V, though it may start from a minimum beside that path, and every method's highest free energy is on that same path, which needn't be the lowest by the other methods. These calculations missed their check against measurements. ωB97M-V's barriers are 13 kJ/mol (17%) off on average for molecules in water, and order 49 of 53 clearly different pairs rightly, but its differences are about as far off as the measured ones are large. Against films' etch rates it's 27 kJ/mol (30%) off for Si, Ge and their compounds, and 44 (54%) too low for metals' oxides. It orders only 24 of 35 clear pairs of films rightly, and wrongly makes nitride faster than silica in dilute HF, and Ge slower than Si in H₂O₂."]}, {"quantity": "the path's highest free energy above the separate reactants at 25 °C, in kJ/mol", "methods_and_checks": ["Each cluster is a free molecule, whose name gives the bond that breaks after a dash, or as atoms 1 and 2 of its SMILES, and one step's rate isn't a film's etch rate. The functionals' values are def2-TZVPD single points by PySCF 2.15.1, in SMD water unless another continuum is named, on B3LYP-D4's structures, which a learned potential proposed, and with B3LYP-D4's vibrations. Any CCSD(T) is Psi4 1.11's DLPNO, with MP2's correction to the basis limit and ωB97M-V's solvation. The separate reactants are the cluster alone, and the etchant with its waters, each at 1 mol/L but for water, which is pure. Every method's barrier is along the path whose top is the lowest found by ωB97M-V, though it may start from a minimum beside that path, and every method's highest free energy is on that same path, which needn't be the lowest by the other methods. These calculations missed their check against measurements. ωB97M-V's barriers are 13 kJ/mol (17%) off on average for molecules in water, and order 49 of 53 clearly different pairs rightly, but its differences are about as far off as the measured ones are large. Against films' etch rates it's 27 kJ/mol (30%) off for Si, Ge and their compounds, and 44 (54%) too low for metals' oxides. It orders only 24 of 35 clear pairs of films rightly, and wrongly makes nitride faster than silica in dilute HF, and Ge slower than Si in H₂O₂."], "members": [{"member": "Si(NH₂)₂F–NHSiH₃", "ωB97M-V": 7.6, "PBE0-D3(BJ)": 5.1, "r²SCAN-D4": 0.9, "LC-ωPBE-D3(BJ)": 5.6, "ωB97M-V in C-PCM": 18.9}, {"member": "SiF₃–NHSiH₃", "ωB97M-V": 21.5, "PBE0-D3(BJ)": 23.1, "r²SCAN-D4": 17.8, "LC-ωPBE-D3(BJ)": 22.9, "ωB97M-V in C-PCM": 25.9}], "agreement": {"margin": 4.0, "all methods": {"on_each_member's_sign": {"agree": 1, "disagree": 0, "too_close_to_tell": 1}, "on_each_pair's_order": {"agree": 1, "disagree": 0}}, "PBE0-D3(BJ) against ωB97M-V": {"on_each_member's_sign": {"agree": 2, "disagree": 0}, "on_each_pair's_order": {"agree": 1, "disagree": 0}, "mean_difference": -0.45, "mean_absolute_difference_as_percent_of_the_mean_size": 14.1, "mean_absolute_difference_in_changes_between_members_as_percent_of_their_mean_size": 29.5}, "r²SCAN-D4 against ωB97M-V": {"on_each_member's_sign": {"agree": 1, "disagree": 0, "too_close_to_tell": 1}, "on_each_pair's_order": {"agree": 1, "disagree": 0}, "mean_difference": -5.2, "mean_absolute_difference_as_percent_of_the_mean_size": 35.7, "mean_absolute_difference_in_changes_between_members_as_percent_of_their_mean_size": 21.6}, "LC-ωPBE-D3(BJ) against ωB97M-V": {"on_each_member's_sign": {"agree": 2, "disagree": 0}, "on_each_pair's_order": {"agree": 1, "disagree": 0}, "mean_difference": -0.3, "mean_absolute_difference_as_percent_of_the_mean_size": 11.7, "mean_absolute_difference_in_changes_between_members_as_percent_of_their_mean_size": 24.5}, "ωB97M-V in C-PCM against ωB97M-V": {"on_each_member's_sign": {"agree": 2, "disagree": 0}, "on_each_pair's_order": {"agree": 1, "disagree": 0}, "mean_difference": 7.85, "mean_absolute_difference_as_percent_of_the_mean_size": 54.0, "mean_absolute_difference_in_changes_between_members_as_percent_of_their_mean_size": 49.6}}}, {"quantity": "the free energy of the whole reaction with the neutral reagent, between separate molecules with no explicit water at 25 °C, in kJ/mol", "methods_and_checks": ["Each cluster is a free molecule, whose name gives the bond that breaks after a dash, or as atoms 1 and 2 of its SMILES, and one step's rate isn't a film's etch rate. The functionals' values are def2-TZVPD single points by PySCF 2.15.1, in SMD water unless another continuum is named, on B3LYP-D4's structures, which a learned potential proposed, and with B3LYP-D4's vibrations. Any CCSD(T) is Psi4 1.11's DLPNO, with MP2's correction to the basis limit and ωB97M-V's solvation. The separate reactants are the cluster alone, and the etchant with its waters, each at 1 mol/L but for water, which is pure.", "Against eight measured equilibria, ωB97M-V's net reactions are 28 kJ/mol (109%) too favourable for the four in which HF replaces a borate's OH, and 6 (47%) off on average for the rest."], "members": [{"member": "Si(NH₂)₂F–NHSiH₃", "note": "The form of N[Si](N)(F)OP(=O)(O)O that is used has NH₃(Si) and O(P) in place of the named form's NH₂(Si) and OH(P), since none was found that is clearly lower by ωB97M-V.", "ωB97M-V": -40.1, "PBE0-D3(BJ)": -42.3, "r²SCAN-D4": -47.0, "LC-ωPBE-D3(BJ)": -41.7, "CCSD(T)": -40.8, "ωB97M-V in C-PCM": -34.5}, {"member": "SiF₃–NHSiH₃", "ωB97M-V": -6.0, "PBE0-D3(BJ)": -4.5, "r²SCAN-D4": -9.4, "LC-ωPBE-D3(BJ)": -3.5, "CCSD(T)": -8.1, "ωB97M-V in C-PCM": -10.7}], "agreement": {"margin": 4.0, "all methods": {"on_each_member's_sign": {"agree": 1, "disagree": 0, "too_close_to_tell": 1}, "on_each_pair's_order": {"agree": 1, "disagree": 0}}, "PBE0-D3(BJ) against ωB97M-V": {"on_each_member's_sign": {"agree": 2, "disagree": 0}, "on_each_pair's_order": {"agree": 1, "disagree": 0}, "mean_difference": -0.35, "mean_absolute_difference_as_percent_of_the_mean_size": 8.0, "mean_absolute_difference_in_changes_between_members_as_percent_of_their_mean_size": 10.9}, "r²SCAN-D4 against ωB97M-V": {"on_each_member's_sign": {"agree": 2, "disagree": 0}, "on_each_pair's_order": {"agree": 1, "disagree": 0}, "mean_difference": -5.15, "mean_absolute_difference_as_percent_of_the_mean_size": 22.3, "mean_absolute_difference_in_changes_between_members_as_percent_of_their_mean_size": 10.3}, "LC-ωPBE-D3(BJ) against ωB97M-V": {"on_each_member's_sign": {"agree": 1, "disagree": 0, "too_close_to_tell": 1}, "on_each_pair's_order": {"agree": 1, "disagree": 0}, "mean_difference": 0.45, "mean_absolute_difference_as_percent_of_the_mean_size": 8.9, "mean_absolute_difference_in_changes_between_members_as_percent_of_their_mean_size": 12.0}, "CCSD(T) against ωB97M-V": {"on_each_member's_sign": {"agree": 2, "disagree": 0}, "on_each_pair's_order": {"agree": 1, "disagree": 0}, "mean_difference": -1.4, "mean_absolute_difference_as_percent_of_the_mean_size": 6.1, "mean_absolute_difference_in_changes_between_members_as_percent_of_their_mean_size": 4.1}, "ωB97M-V in C-PCM against ωB97M-V": {"on_each_member's_sign": {"agree": 2, "disagree": 0}, "on_each_pair's_order": {"agree": 1, "disagree": 0}, "mean_difference": 0.45, "mean_absolute_difference_as_percent_of_the_mean_size": 22.3, "mean_absolute_difference_in_changes_between_members_as_percent_of_their_mean_size": 30.2}}}]}